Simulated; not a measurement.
{"material": "bilayer As₂O₃", "family": "bilayers of layered halides, oxides and other crystals", "design": {"layer": "As2O3"}, "joint": "bilayer As₂O₃", "method": "Two layers in vacuum, at 0 K, with their atoms and lattice relaxed in r²SCAN+rVV10 (PAW, 500 eV, and 700 eV for the lattice). They are also pressed up to 1.2 Å closer and relaxed again, and the lower minimum is kept. Stiffnesses are those between the layers' centres of mass, with each plane of atoms free to move as a whole, and that for shear is the mean of two directions. The parted layers keep the joint's lattice. Where a crystal has two unlike gaps that alternate, only one is calculated. Band gaps are found on a k-mesh, where any spin–orbit shift is r²SCAN's, and any shift to HSE06 is interpolated from a mesh that may be coarser. Energies and forces have no spin–orbit coupling or dipole correction. No other stacking, magnetic order or charge-density wave is sought.", "check_against_measurements": {"summary": "The gap was compared with those of 43 bulk crystals (Crystallography Open Database), 36 of them with halogens outermost. On the 40 that gave a value it was 0.02 Å too wide on average, and 0.11 Å off in a change between two of them, against 1.0 Å for predicting none. Only three had gaps under 2 Å, which came out about 0.16 Å too narrow, and without them the error is 0.09 Å against 0.46. All but one had at most 8 atoms in a layer's cell, as only half of the list does. The comparison leaves out hydroxides, which are unchecked, and five layers with pnictogens outermost that had been compared earlier, one of which was 1.1 Å wider than its bulk crystal. The stiffnesses were compared with 13 crystals' each, nearly all from a bulk crystal's elastic constants or vibrations, which needn't be a bilayer's. A change in the shear stiffness was off by a factor of 2.3, against 2.7 for predicting none, and one in the normal stiffness by a factor of 2.6, which is no better than predicting none. Without that same pnictogen the factors are 1.5 and 1.9. The work of separation is unchecked.", "properties": {"gap between the layers": {"bar": "met", "least_change_taken_as_resolved": "0.35 Å"}}, "failed": {"normal stiffness": "an error in a change of 0.96 in the logarithm, against a bar of 0.25 and 0.88 for predicting no change"}}, "start": "The layers began as they lie in a measured crystal, of space group 14 (the Crystallography Open Database's entry 9009693; Pertlik, Monatshefte für Chemie - Chemical Monthly, 1978). Their gap began at 2.64 Å. Once relaxed, they were pressed 1.2 Å closer and relaxed again, which led to the same energy, within 0.002 J/m².", "spins": "The calculation has no spin polarisation.", "k_mesh": [15, 10], "values": {"normal_stiffness_GPa_per_nm": 62.5, "breathing_mode_per_cm": 36.0, "breathing_mode_share_of_rigid_motion": 0.93, "shear_stiffness_GPa_per_nm": 25.0, "shear_modes_per_cm": [20.9, 22.6], "gap_between_outermost_nuclei_angstrom": 2.561, "nearest_atoms": "O–O", "nearest_distance_angstrom": 3.3, "work_of_separation_J_per_m2": 0.292, "rigid_pull_angstrom_and_J_per_m2": [[-0.36, 0.0689], [-0.18, 0.014], [0.0, 0.0], [0.18, 0.0093], [0.36, 0.0308], [0.54, 0.0576], [0.72, 0.0855], [0.9, 0.1122], [1.08, 0.1366]], "one_layer_as_it_lies_in_the_joint": {"method": "HSE06 plus r²SCAN's spin–orbit shift", "band_gap_eV": 5.57}, "bilayer": {"method": "HSE06 plus r²SCAN's spin–orbit shift", "band_gap_eV": 5.3}}, "structure_before_relaxing": {"lattice_angstrom": [[4.53, 0.0, 0.0], [-4.1751, 5.2375, 0.0], [0.0, 0.0, 25.92]], "symbols": ["As", "O", "O", "O", "As", "As", "O", "O", "O", "As", "As", "O", "O", "O", "As", "As", "O", "O", "O", "As"], "positions_angstrom": [[0.285, 4.496, 11.017], [-0.628, 0.845, 11.629], [0.049, 4.899, 9.31], [-2.582, 5.032, 11.166], [2.165, 1.35, 11.639], [0.077, 3.968, 7.786], [2.137, 2.28, 10.115], [-0.494, 2.413, 8.259], [-2.716, 3.464, 7.796], [2.373, 1.877, 8.408], [0.07, 0.742, 14.903], [0.306, 0.339, 16.61], [0.983, 4.393, 14.291], [2.937, 0.205, 14.754], [0.278, 1.269, 18.134], [-1.81, 3.888, 14.281], [0.849, 2.824, 17.661], [3.071, 1.774, 18.124], [-1.782, 2.958, 15.805], [-2.018, 3.36, 17.512]], "layer": [0, 0, 0, 0, 0, 0, 0, 0, 0, 0, 1, 1, 1, 1, 1, 1, 1, 1, 1, 1]}, "structure": {"lattice_angstrom": [[4.5245, -0.0192, 0.0], [-4.1923, 5.2698, 0.0], [0.0, 0.0, 25.92]], "symbols": ["As", "O", "O", "O", "As", "As", "O", "O", "O", "As", "As", "O", "O", "O", "As", "As", "O", "O", "O", "As"], "positions_angstrom": [[0.226, 4.454, 11.027], [-0.654, 0.813, 11.657], [-0.033, 4.895, 9.304], [-2.583, 4.98, 11.15], [2.163, 1.336, 11.68], [0.082, 3.993, 7.775], [2.094, 2.253, 10.159], [-0.478, 2.361, 8.277], [-2.737, 3.481, 7.838], [2.331, 1.844, 8.429], [0.106, 0.796, 14.893], [0.365, 0.356, 16.616], [0.986, 4.438, 14.263], [2.915, 0.271, 14.77], [0.25, 1.258, 18.145], [-1.831, 3.915, 14.24], [0.811, 2.89, 17.643], [3.069, 1.769, 18.082], [-1.762, 2.997, 15.761], [-1.999, 3.407, 17.491]], "layer": [0, 0, 0, 0, 0, 0, 0, 0, 0, 0, 1, 1, 1, 1, 1, 1, 1, 1, 1, 1]}, "run_times": ["r²SCAN+rVV10 relaxation of the lattice in the DFT code, 2 runs (20 atoms): 644 to 716 s each on 16 vCPUs (AMD EPYC, Intel Xeon).", "r²SCAN+rVV10 relaxation, 3 runs (10 to 20 atoms): 26 to 353 s each on 16 vCPUs (AMD EPYC, Intel Xeon).", "r²SCAN+rVV10 single points, 15 runs (20 atoms): 248 to 1,072 s each on 16 vCPUs (AMD EPYC, Intel Xeon).", "r²SCAN+rVV10 band edges, 4 runs (10 to 20 atoms): 19 to 84 s each on 16 vCPUs (AMD EPYC, Intel Xeon).", "r²SCAN spin–orbit band edges (10 atoms): 117 s on 16 vCPUs (AMD EPYC).", "HSE06 band edges, 2 runs (10 to 20 atoms): 283 to 343 s each on 16 vCPUs (AMD EPYC, Intel Xeon).", "r²SCAN spin–orbit band edges (20 atoms): 315 s on 60 vCPUs (AMD EPYC)."]}